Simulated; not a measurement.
{"formula": "Cs2IrBrCl5", "space_group": "I4mm", "property": "refractive index and optical absorption", "method": {"name": "r²SCAN+rVV10 by independent particles, moved to HSE06's gap, without excitons, local fields, phonons or spin–orbit coupling", "program": "The DFT code (and the DFT code for the ground state's spin–orbit coupling)", "known_error": "We have no test on magnets, and in our tests on 54 other crystals with direct gaps over 1.2 eV, it missed the refractive index measured below the gap by 3% on average."}, "notes": ["Spin–orbit coupling, which is left out, may change the gap and this spectrum.", "The onsets share the error of HSE06's gap. In our one test on a magnet of a 4d or 5d metal HSE06's gap was about 2 eV wider than the measured one, and in 44 magnetic insulators of 3d metals it missed by 0.7 eV on average.", "The remaining notes are on the crystal's structure and ground state.", "The ground state's two gaps alone don't show whether spin–orbit coupling has inverted the bands.", "Without a U, the gap in r²SCAN+rVV10 of a compound with moments on an open d shell can be several times too narrow.", "The magnetic orders were compared without spin–orbit coupling, which is strong on Ir, and can change which is lowest.", "r²SCAN+rVV10 can choose the wrong magnetic order, or give one to a crystal that really has none."], "caution": "Some of these results are doubtful; see the notes after them.", "structure": {"cell": {"a": 7.3, "c": 9.933}, "sites": [["Cs", "4b", 0, 0.5, 0], ["Ir", "2a", 0, 0, 0.2494], ["Br", "2a", 0, 0, 0.001], ["Cl", "2a", 0, 0, 0.4848], ["Cl", "8c", 0.2266, 0.2266, 0.2498]], "relaxed_in": "r²SCAN+rVV10", "starting_structure": "a calculated one from the Alexandria database"}, "values": {"refractive_index_at_long_wavelengths": 2.09, "electronic_permittivity": 4.39, "refractive_index_at_589_nm": 1.97, "refractive_index_at_589_nm_by_polarisation": {"across c": 1.91, "along c": 2.1}, "birefringence_at_long_wavelengths": 0.207, "birefringence_at_589_nm": 0.337, "abbe_number": null, "onset_of_direct_absorption_at_1_per_μm_eV": 1.38, "onset_above_band_gap_eV": 0.09, "onset_of_direct_absorption_at_10_per_μm_eV": 1.44, "direct_absorption_at_589_nm_per_μm": 0.91, "efficiency_of_an_ideal_solar_cell_0.5_μm_thick_by_direct_absorption_percent": 25.0}, "ground_state": {"method": "r²SCAN+rVV10", "program": "The DFT code, and the DFT code for spin–orbit coupling, in r²SCAN's locally collinear form", "energy_above_hull_meV_per_atom": null, "magnetic_order": "antiferromagnetic", "kind_of_order_is_decided_in_this_method": false}, "notes_on_the_results": {"notes": ["Every transition is moved up by 1.10 eV, which makes the least direct gap 1.38 eV, as in HSE06. The band gap in HSE06 is 1.29 eV, and without phonons nothing is absorbed between the two.", "The transition across r²SCAN+rVV10's least direct gap is forbidden or nearly so: its Kane energy 2|p|²/m is under 0.01 eV. No transition at that point up to 3.0 eV higher has a mean Kane energy of 1 eV. But absorption is strong just above that gap, so the transition across the least direct gap doesn't describe the edge.", "The polarisations' onsets lie close together: their spread, from where one reaches 1 per μm to where all do, is 0.05 eV.", "Up to 8 eV, the mean ε₂, smoothed by 0.1 eV, has peaks of 4.1 at 1.5 eV, 1.7 at 3.1 eV, 3.9 at 5.4 eV and 4.0 at 6.9 eV.", "Light of 589 nm lies above the direct gap, so the index there is the real part of a complex one, which we haven't tested and which can change fast with the wavelength. The mean index rises by 0.5240 from 656 to 486 nm, for an Abbe number of 1.9, which doesn't count, since the crystal absorbs at or near those wavelengths.", "The mean indices, the absorption, its onsets and the efficiency are from n and k averaged over the three principal polarisations, whose permittivities are the eigenvalues of the complex tensor. The electronic permittivity is the mean of those eigenvalues in the static limit, and so needn't be the mean index squared. At 589 nm the three polarisations have indices of 1.84, 1.90 and 2.16, and coefficients 4πk/λ of 0.76, 0.17 and 1.8 per μm. The calculated state has less symmetry than the space group, so the principal polarisations aren't those that the space group singles out, and this spectrum is that of one domain. A figure across c is from ε averaged over that plane. Where the polarisations differ much, a real film or powder can be far from their mean, depending on its grains' size and orientation.", "Sunlight (AM1.5G) offers 35.9 mA/cm² above the band gap of 1.29 eV, of which a film 500 nm thick on a mirror, with no reflection at its front, absorbs 27.4 by direct transitions. With only the radiative loss of a perfect absorber with that gap, a film's efficiency would be 25.0%. That is as uncertain as the absorption near the edge.", "The shift exceeds the gap that it corrects, so the strength of the absorption near the edge is uncertain. Where that absorption is strong, the index is uncertain too, even at long wavelengths. A first run for the transitions at the least direct gap, which isn't listed, settled in another electronic state. It was repeated from the ground state's saved density, and its time includes finding that density again. That density is from an SCF without the optical output, with a smearing of 0.05 eV, starting moments of up to 0.80 μB (the ground state's reach 0.55) and the setting algorithm: direct_min, after 3 other starts had missed the state. The listed iterations are the optical run's alone. In a magnet one shift for all transitions is crude, and those within an ion's own shell, which colour many such crystals, are missing. Its magnetic order, with its orbitals, has less symmetry than the given structure, and so adds to any difference between polarisations. Domains, or warmth, would average that part out. If p, d or f levels of Ir form a band edge, spin–orbit coupling mixes them, which can brighten a weak or forbidden transition, though not one that parity forbids.", "The order of its spins splits polarisations that the given structure makes alike, so the spread of the onsets is unsure, and the birefringence may owe something to that order.", "The remaining notes are on the crystal's structure and ground state.", "The magnetic order is undecided, since the lowest states are too close to rank with confidence.", "In its magnetic order, a distortion strains the crystal by up to 0.4%, which is averaged out in the structure that is given.", "Spin–orbit coupling takes the ground state's largest spin moment from 0.55 to 0.16 μB.", "The two runs' gaps are 0.42 eV with the coupling and 0.20 eV without it. The gap with the coupling is given as it stands, so its difference from the ground state's own gap includes the change of PAW data.", "With spin–orbit coupling, Ir's spin density can point many ways within each atom, and r²SCAN has no unique form for that. The run with it takes the locally collinear form, which follows the spin's direction at each point. The gap and Ir's spin can depend strongly on that choice, and on the code. The projected form, which is the DFT code's default and takes only the spin along one axis, tends to give narrower gaps, and the multicollinear form wider ones. None is known to be the most accurate."]}, "run_times": {"this_property": ["HSE06 single point with band energies (18 atoms, 18 k-points, bands at 5 k-points, spin-polarised): 3.0 min on 16 vCPUs (Intel Xeon).", "r²SCAN+rVV10 single point with independent-particle optics (18 atoms, 128 k-points, 32-point k-mesh for the optics, 180 bands, k·p interpolation between the k-points, spin-polarised): 2.1 min on 16 vCPUs (Intel Xeon).", "r²SCAN+rVV10 single point with independent-particle optics (18 atoms, 128 k-points, 1 k-point for the optics, 34 empty bands, spin-polarised): 24 min on 16 vCPUs (Intel Xeon).", "Together these used 7.7 vCPU-hours."]}}